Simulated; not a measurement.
{"formula": "C12H28Cl2CuN4O2", "space_group": "P-1", "property": "Bader charges", "method": {"name": "r²SCAN+rVV10, with Bader's analysis of the density", "program": "our DFT code", "known_error": "In our tests on over 100 crystals, our DFT code's and VASP's mean charges of an element differed by 0.01 e in the median, and by about 0.3 e at most, in perchlorates, where our DFT code's match a calculation with all the electrons."}, "notes": ["Sites are numbered by element in the order of the structure's list, and are given only where an element's atoms differ by 0.05 e or more.", "A Bader charge is not an oxidation state: in a salt it's usually smaller, and in an alloy it also counts how the atoms share the space.", "Our own script averages the atoms' charges, and gives any maximum of the density on a bond between two like atoms of a non-metal or metalloid to those atoms.", "The remaining notes are on the crystal's structure and ground state.", "r²SCAN binds monovalent Cu in halides too weakly against divalent Cu and the metal, by 0.3 to 0.5 eV for each Cu atom in our tests against measurement. So it makes the real CuCl, CuBr and CuI unstable, and halides with less Cu too stable.", "Without a U, the gap in r²SCAN+rVV10 of a compound with moments on an open d shell can be several times too narrow.", "r²SCAN+rVV10 can choose the wrong magnetic order, or give one to a crystal that really has none."], "values": {"mean_charges_e": {"N": -1.1, "H": 0.08, "Cu": 1.04, "C": 0.38, "O": -1.12, "Cl": -0.69}, "charges_of_unlike_sites_e": {"H1": 0.06, "H2": 0.42, "H3": 0.04, "H4": 0.01, "H5": 0.04, "H6": 0.0, "H7": 0.02, "H8": 0.43, "H9": 0.03, "H10": 0.06, "H11": 0.01, "H12": -0.01, "H13": 0.04, "H14": 0.04, "C1": 0.5, "C2": 0.33, "C3": 0.33, "C4": 0.47, "C5": 0.34, "C6": 0.34}, "mean_basin_volumes_Å3": {"N": 10.6, "H": 5.8, "Cu": 11.0, "C": 7.3, "O": 14.2, "Cl": 31.8}}, "structure": {"cell": {"a": 6.443, "b": 7.712, "c": 8.575, "alpha": 95.85, "beta": 108.44, "gamma": 96.41}, "sites": [["N", "2i", 0.1659, 0.1492, 0.8922], ["N", "2i", 0.2283, 0.2554, 0.2488], ["H", "2i", 0.0463, 0.6159, 0.8368], ["H", "2i", 0.0743, 0.1511, 0.7715], ["H", "2i", 0.0805, 0.3904, 0.961], ["H", "2i", 0.1508, 0.8355, 0.6827], ["H", "2i", 0.1545, 0.6212, 0.5853], ["H", "2i", 0.1651, 0.5021, 0.343], ["H", "2i", 0.1515, 0.014, 0.4471], ["H", "2i", 0.3067, 0.0988, 0.8933], ["H", "2i", 0.3321, 0.4087, 0.9178], ["H", "2i", 0.3607, 0.1291, 0.6312], ["H", "2i", 0.4318, 0.4748, 0.2153], ["H", "2i", 0.4851, 0.3409, 0.4788], ["H", "2i", 0.4786, 0.1245, 0.3806], ["H", "2i", 0.4992, 0.2633, 0.1661], ["Cu", "1a", 0, 0, 0], ["C", "2i", 0.0476, 0.7106, 0.6139], ["C", "2i", 0.0755, 0.3699, 0.2809], ["C", "2i", 0.2316, 0.3332, 0.9766], ["C", "2i", 0.2464, 0.1436, 0.5101], ["C", "2i", 0.3616, 0.3372, 0.158], ["C", "2i", 0.3754, 0.2191, 0.4068], ["O", "2i", 0.0994, 0.2581, 0.5405], ["Cl", "2i", 0.3041, 0.8441, 0.0963]], "relaxed_in": "r²SCAN+rVV10", "starting_structure": "a measured one from the Crystallography Open Database"}, "ground_state": {"method": "r²SCAN+rVV10", "program": "our DFT code", "energy_above_hull_meV_per_atom": 163, "magnetic_order": "antiferromagnetic"}, "notes_on_the_results": {"notes": ["The remaining notes are on the crystal's structure and ground state.", "Its volume ends 7% smaller than in the measured structure from which it began. The calculation leaves out thermal and zero-point expansion."]}, "run_times": {"this_property": ["Our DFT code, r²SCAN+rVV10 single point with Bader charges (98 atoms, 60 k-points, spin-polarised): 3.4 min on 16 vCPUs (AMD EPYC)."]}}